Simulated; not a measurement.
{"formula": "KNaPo", "space_group": "Pnma", "property": "refractive index and optical absorption", "method": {"name": "r²SCAN+rVV10 by independent particles, moved to HSE06's gap, without excitons, local fields, phonons or spin–orbit coupling", "program": "dft", "known_error": "In our tests on 54 crystals with direct gaps over 1.2 eV, it missed the refractive index measured below the gap by 3% on average, while Abbe numbers were about a quarter too high, and absorption near the edge was often only half the measured."}, "notes": ["If p, d or f levels of Po form a band edge, spin–orbit coupling mixes them, which can shrink the spread between polarisations.", "The onsets share the error of HSE06's gap. We have no test against measurement on compounds of Po or At, and in our tests on 56 of Tl, Pb or Bi, HSE06 without spin–orbit coupling missed the measured gap by 0.5 eV on average, and was usually too wide.", "The remaining notes are on the crystal's structure and ground state.", "Nearly all the compounds of Po from which the hull is built are copies of like elements' compounds, so a missing competing phase is likelier than usual.", "Without spin–orbit coupling, the gap in r²SCAN+rVV10 of a compound of Pb, Bi or Po can be far wider than the real one, as it is in PbTe and Bi₂Te₃.", "With spin–orbit coupling a gap in r²SCAN+rVV10 is usually too narrow, so it needn't be nearer the real one than the gap without."], "caution": "Some of these results are doubtful; see the notes after them.", "structure": {"cell": {"a": 8.675, "b": 5.227, "c": 9.408}, "sites": [["K", "4c", 0.0115, 0.25, 0.1895], ["Na", "4c", 0.1475, 0.25, 0.5742], ["Po", "4c", 0.2759, 0.25, 0.8949]], "relaxed_in": "r²SCAN+rVV10", "starting_structure": "a guess, made by putting other elements into another crystal's structure, with its cell estimated from like compounds, by learned potentials and a fit to DFT's volumes"}, "values": {"refractive_index_at_long_wavelengths": 2.22, "electronic_permittivity": 4.94, "refractive_index_at_589_nm": 2.56, "refractive_index_at_589_nm_by_polarisation": {"along a": 2.53, "along b": 2.55, "along c": 2.6}, "birefringence_at_long_wavelengths": 0.022, "birefringence_at_589_nm": 0.062, "abbe_number": null, "onset_of_direct_absorption_at_1_per_μm_eV": 2.04, "onset_above_band_gap_eV": 0.1, "onset_of_direct_absorption_at_10_per_μm_eV": 3.12, "direct_absorption_at_589_nm_per_μm": 2.2, "efficiency_of_an_ideal_solar_cell_0.5_μm_thick_by_direct_absorption_percent": 21.4}, "ground_state": {"method": "r²SCAN+rVV10", "program": "dft", "energy_above_hull_meV_per_atom": 0, "magnetic_order": "none"}, "notes_on_the_results": {"notes": ["Every transition is moved up by 0.15 eV, which makes the least direct gap 1.94 eV, as in HSE06. That is also its band gap.", "The transition across r²SCAN+rVV10's least direct gap, at Γ, is allowed: its Kane energy 2|p|²/m is 2.84 eV, as a mean over polarisations (8.5 along a, 0.00 along b and 0.00 along c). Another strong transition lies only 0.11 eV higher, and isn't counted.", "Some polarisation reaches 1 per μm at 1.96 eV, and at 2.08 eV all of them do, a spread of 0.12 eV. By axis, it is first reached at 1.96 eV along a, 2.06 eV along b and 2.08 eV along c.", "Up to 9 eV, the mean ε₂, smoothed by 0.1 eV, has a peak of 10 at 4.4 eV.", "Light of 589 nm lies above the direct gap, so the index there is the real part of a complex one, which we haven't tested and which can change fast with the wavelength. The mean index rises by 0.1127 from 656 to 486 nm, for an Abbe number of 13.8, which doesn't count, since the crystal absorbs at or near those wavelengths.", "Sunlight (AM1.5G) offers 16.0 mA/cm² above the band gap of 1.94 eV, of which a film 500 nm thick on a mirror, with no reflection at its front, absorbs 14.2. With only the radiative loss of a perfect absorber with that gap, a film's efficiency would be 21.4%.", "Spin–orbit coupling, which is left out, narrows the least direct gap by 0.70 eV, and may move the onsets by as much. The absorption at 589 nm could then be much stronger. A solar cell's efficiency could be far from this one."]}, "run_times": {"this_property": ["HSE06 single point with band energies (12 atoms, 45 k-points, bands at 6 k-points): 30 s on 16 vCPUs (AMD EPYC).", "r²SCAN+rVV10 single point with independent-particle optics, 2 runs (12 atoms, 54 k-points): 28 s (1 k-point for the optics, 25 empty bands) and 6.6 min (73 empty bands, k·p interpolation between the k-points) on 4 vCPUs (AMD EPYC).", "Together these used 36 vCPU-minutes."]}}